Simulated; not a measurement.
{"formula": "NaTl2UCl6", "space_group": "C2/m", "property": "magnetic ground state among collinear orders", "method": {"name": "r²SCAN+U (U = 1 eV on uranium)", "program": "dft", "known_error": "On oxides and halides of Ce and uranium we have tested it on only two measured magnets, which are too few to give its error."}, "notes": ["The moments are spins alone, and a site's is that within a sphere whose radius is about 0.4 of its atom's shortest bond.", "The values with spin–orbit coupling rest on a further run, with no atom moved and the spins started along c. All the others leave it out. A small change in an actinide's spin doesn't show that the coupling matters little.", "The moments on uranium are the spins alone, without the orbital moment, which opposes the spin and is usually as large or larger. The real moments on uranium, and their order, may be quite different, or they may vanish.", "In our tests on UO₂, CeO₂ and CeF₃, the gap in r²SCAN+U was about 1 to 3 eV too narrow (against the measured gaps in Chen and Kaltsoyannis, J. Phys. Chem. C 126, 11426, 2022; Lukens et al., Chemical Science, 2023; and Itoh et al., Journal of Luminescence, 2009).", "With spin–orbit coupling a gap in r²SCAN+U is usually too narrow, so it needn't be nearer the real one than the gap without."], "caution": "Some of these results are doubtful; see the notes after them.", "structure": {"cell": {"a": 13.043, "b": 7.536, "c": 7.696, "beta": 125.76}, "sites": [["Na", "2a", 0, 0, 0], ["Tl", "4i", 0.2543, 0, 0.7796], ["U", "2d", 0, 0.5, 0.5], ["Cl", "4i", 0.2509, 0, 0.3558], ["Cl", "8j", 0.0606, 0.2483, 0.808]], "relaxed_in": "r²SCAN+U (U = 1 eV on uranium)", "starting_structure": "a calculated one from the Alexandria database"}, "values": {"magnetic_order": "ferromagnetic", "kind_of_order_is_decided_in_this_method": false, "net_moment_μB_per_formula_unit": 3.0, "magnetisation_T": 0.11, "site_moments_μB": {"U": 2.71}, "with_spin_orbit": {"sizes_of_spin_moments_μB": {"U": 2.6}, "net_spin_moment_μB_per_formula_unit": 2.9}, "without_it_on_the_same_k_points": {"sizes_of_spin_moments_μB": {"U": 2.71}, "net_spin_moment_μB_per_formula_unit": 3.0}, "list_of_orders": [{"order": "parallel spins", "energy_meV_per_magnetic_atom": 0}, {"order": "spins opposed in all of the U–U pairs at 7.53 Å and all at 7.57 Å", "energy_meV_per_magnetic_atom": 0.0}, {"order": "spins opposed in all of the U–U pairs at 7.53 Å and none at 7.57 Å", "energy_meV_per_magnetic_atom": 0.1}, {"order": "spins opposed in half of the U–U pairs at 7.53 Å and half at 7.57 Å", "energy_meV_per_magnetic_atom": 0.1}]}, "ground_state": {"method": "r²SCAN+U", "program": "dft", "energy_above_hull_meV_per_atom": 38}, "notes_on_the_results": {"notes": ["By their coarse meshes of k-points, the list's energies can be several meV off.", "The magnetic order is undecided, since the lowest states are too close to rank with confidence. One of them has opposed spins and no net moment, and the values are for another. The spins lie 7.5 Å or more apart and hardly couple, so they would be paramagnetic at all but the lowest temperatures.", "This is the lowest state found from six collinear starts. The list's distances and energies, per U, are from rougher runs with fewer k-points, on the structure relaxed from parallel spins. With the full k-points, and relaxed only where that promised a gain, the best other state lies 0.1 meV per U higher. The list leaves out further states, from +0.1 up.", "The electrons with a U may settle in several states, and this is the lowest that a search found in this cell."]}}